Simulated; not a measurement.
{"fragment": "OSiO", "formula": "SiO2", "face": "CoSi(100)", "about": "Part of a survey of atoms and small clusters of C, B, Si and P, some with N or O, which a precursor or co-reactant might leave in the thermal atomic layer deposition of CoSi on itself. The slab was cut from the crystal at rev-vdW-DF2's lattice (a = 4.419 Å), and is 7.5 Å thick, with its lowest 50% of atoms held and Co and Si outermost. In rev-vdW-DF2 it had the lowest surface energy, by only 1 to 3%, of 29 endings of 6 low-index faces that aren't polar, each in its smallest cell, at chemical potentials midway between those of the film's equilibria with its two neighbouring solids. In rev-vdW-DF2's tests of this slab with Cl, CO and an adatom, a finer k-mesh than the energies' moved an energy of adsorption by up to 0.008 eV (0.5%), a wider cell (where the site was the same) by 0.005 eV (0.3%), and more held layers by 0.01 eV (0.7%), where the percentages are of those energies' mean size. The clean slab has no moment in rev-vdW-DF2, but r²SCAN+rVV10 has a magnetic state that is 20 meV an atom lower, which isn't used.", "method": "Plane-wave PAW DFT. rev-vdW-DF2 made the structures and vibrations, from starts that learned potentials proposed, and r²SCAN+rVV10, optB88-vdW and RPBE are single points on those structures. optB88-vdW is close kin to rev-vdW-DF2, so their agreement shows little, and RPBE has no dispersion, so it binds large fragments too weakly. A star marks what is adsorbed. Each fragment is alone in its cell on a clean face, where a film that grows is crowded and rough. Energies are electronic, with no zero-point energy unless they say so. The slab is Co48Si48, with its lowest 48 atoms held, in a cell of 1.17 nm² by 22.5 Å, with a dipole correction. Its k-mesh is 2×2 shifted for structures and 3×3 for energies, which are extrapolated from a Gaussian smearing of 0.2 eV. Each energy had a search for lower electronic states. rev-vdW-DF2's also tested for a magnet, and the other methods have spin only where it found one. Free molecules and solids were relaxed in rev-vdW-DF2 too, in cells and meshes of their own, and each method has one cutoff for them and the slab. Atoms count as bonded within 1.22 times the sum of their covalent radii plus 0.1 Å, and hollows of different stacking aren't told apart. Wavenumbers are with the slab held still, so by the reduced mass the stretch of a bond to one of its atoms is too low, by up to about half where that atom is much the lighter.", "search": "The learned potential PET-MAD relaxed 112 starts, which were made by docking it at random sites. It then tried 64 changes to the lowest. Another learned potential relaxed 144 more starts. DFT relaxed 5 of the proposed structures.", "known_errors": ["Against 9 binding energies of H, O and small molecules on Ru, Rh and Ir, derived from measurements, the mean absolute error was 0.33 eV (29% of the mean size) in rev-vdW-DF2, 0.49 (43%) in r²SCAN+rVV10, 0.33 (29%) in optB88-vdW and 0.29 (25%) in RPBE. In rev-vdW-DF2, all of them were too strong. RPBE's error is mostly that of NH₃ and two alkanes, which it binds too weakly or not at all. In rev-vdW-DF2, 7 differences between them of over 0.2 eV (0.61 on average) were 25% off, and 100% had the right sign. So rev-vdW-DF2 missed our pass mark (0.2 eV and 25%, with differences under 50% off and 85% right in sign). Trends between faces are barely tested. No measured case had a halogen, a precursor or a large ligand, or was on Mo or a compound.", "No measured case had B, Si, P, a bare cluster or a C–C scission, and the error in an energy of formation grows with each atom.", "A random 75 early fragments were searched again, about three times as hard and from another seed. In rev-vdW-DF2 that found a state over 0.1 eV lower (3% of a mean formation energy) in 6 of them, by at most 0.8 eV. The larger ones among them had had about 50 to 65 starts on PET-MAD, where later ones have 112."], "formation_energy_eV": {"reaction": "2 H2O(g) + SiH4(g) → OSiO* + 4 H2(g)", "rev-vdW-DF2": -2.24, "r²SCAN+rVV10": -2.38, "optB88-vdW": -2.3, "RPBE": -1.29, "range": "1.09 eV, 53% of their mean size (0.14 eV without RPBE)", "signs": "agree"}, "in_rev-vdW-DF2": {"bonded": "O to 1 Si (×2); Si to 2 Co and 3 Si", "bonds_to_the_slab_Å": {"O1–Si(s)": [1.77], "Si2–Co(s)": [2.27, 2.36], "Si2–Si(s)": [2.44, 2.75, 2.84], "O3–Si(s)": [1.76]}, "own_bonds_Å": {"O1–Si2": 1.73, "Si2–O3": 1.67}, "bader_charge_e": -1.37, "bader_charges_e": {"O1": -1.54, "Si2": 1.76, "O3": -1.58}, "work_function_eV": {"clean": 4.79, "with_it": 5.04}, "d_band_centre_of_the_bonded_atoms_when_clean_eV": -1.2, "largest_move_of_a_slab_atom_Å": 0.24, "poses_and_their_eV_above_it_on_the_structures_mesh": [["O to 1 Si (×2); Si to 2 Co and 3 Si", 0.0], ["O to 1 Si; Si to 2 Co and 3 Si; O to 1 Co and 1 Si", 0.05], ["O to 1 Si (×2); Si to 2 Co and 2 Si", 0.36], ["O to 1 Co; Si to 2 Co and 3 Si; O to 1 Si", 0.37], ["O to 1 Si; Si to 2 Co and 3 Si; O to 1 Co", 0.41]], "structure_Å": "O1 0.00 0.00 1.48; Si2 1.72 0.10 1.29; O3 2.44 1.54 1.71; Si(s) -0.06 -0.94 -0.02; Co(s) 1.53 0.66 -1.00; Si(s) 3.69 -0.20 -0.73; Si(s) 3.11 2.21 0.22; Co(s) 2.17 -1.72 0.00"}, "run_times": ["a search for a fragment's poses with the learned potential PET-MAD (99 atoms): 431 s on 16 vCPUs (Intel Xeon).", "relaxations with a learned potential, and not DFT (99 atoms): 11 s on one shared H100.", "rev-vdW-DF2 relaxation of a slab, 6 runs (96 to 99 atoms): 26 to 168 s each on 16 vCPUs (AMD EPYC, Intel Xeon).", "rev-vdW-DF2 single point on a slab, with a search for lower electronic states, 4 runs (96 to 99 atoms): 20 to 2,023 s each on 16 vCPUs (AMD EPYC, Intel Xeon).", "r²SCAN+rVV10 single point on a slab, with a search for lower electronic states, 2 runs (96 to 99 atoms): 140 to 213 s each on 16 vCPUs (AMD EPYC, Intel Xeon).", "optB88-vdW single point on a slab, with a search for lower electronic states, 2 runs (96 to 99 atoms): 38 to 54 s each on 16 vCPUs (AMD EPYC).", "RPBE single point on a slab, with a search for lower electronic states, 2 runs (96 to 99 atoms): 33 s each on 16 vCPUs (AMD EPYC).", "rev-vdW-DF2 force constants of an adsorbate by finite differences in the DFT code (99 atoms): 291 s on 16 vCPUs (AMD EPYC)."]}